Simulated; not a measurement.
{"formula": "Ba2CeInSe5", "space_group": "Cmc2_1", "property": "electric field gradients and quadrupole couplings", "method": {"name": "r²SCAN+rVV10", "program": "dft", "known_error": "In our tests on 74 crystals, none a known magnet or with a U, 83 quadrupole couplings lay typically 10% from the measured ones, but small ones can be far off, and in four salts with nearly degenerate d orbitals Fe's Mössbauer splittings were mostly 1.6 to 3 times too large."}, "notes": ["The gradients are for atoms at rest. Vzz is the tensor's principal value of largest size. A coupling is the size of eQVzz/h, for the isotope's tabulated quadrupole moment Q (Stone, IAEA, INDC(NDS)-0833, 2021). A site's number counts its element's sites in the structure's order.", "Spin–orbit coupling is left out, which can move the gradients at and beside Ce and In. In our tests it moved some heavy elements' by next to nothing, and Bi's in Bi₂Se₃ by over half.", "The gradients are those of the magnetic state, whose order, uneven filling of the orbitals or slight distortion can give a site a gradient or an asymmetry that the structure's symmetry forbids. Where it makes a site's atoms differ, the largest is given. An NQR line leaves out the hyperfine field of that order, which would split it.", "The remaining notes are on the crystal's structure and ground state.", "r²SCAN leaves the 4f electron of trivalent Ce at the Fermi level, which can make an insulator a metal. A partly filled 4f shell has several states in r²SCAN, and a calculation can end in one that is up to 0.1 eV per atom above the lowest.", "Beside the open 4f shell of trivalent Ce, Eu or Yb, the gap in r²SCAN+rVV10 usually opens at the 4f levels, and was 4 to 8 times too narrow in our tests on five oxides.", "r²SCAN+rVV10 can choose the wrong magnetic order, or give one to a crystal that really has none."], "caution": "Some of these results are doubtful; see the notes after them.", "values": {"sites": {"Ba1": {"Vzz_1e21_V_per_m2": -3.87, "asymmetry": 0.72, "isotope": "137Ba", "quadrupole_coupling_size_MHz": 22.1, "highest_NQR_line_MHz": 12.0}, "Ba2": {"Vzz_1e21_V_per_m2": -5.09, "asymmetry": 0.66, "isotope": "137Ba", "quadrupole_coupling_size_MHz": 29.1, "highest_NQR_line_MHz": 15.5}, "Ce": {"Vzz_1e21_V_per_m2": null}, "In": {"Vzz_1e21_V_per_m2": 9.17, "asymmetry": 0.92, "Vzz_axis": "towards a neighbouring Se", "isotope": "115In", "quadrupole_coupling_size_MHz": 171, "highest_NQR_line_MHz": 26.5}, "Se1": {"Vzz_1e21_V_per_m2": -22.3, "asymmetry": 0.87}, "Se2": {"Vzz_1e21_V_per_m2": 0.34, "asymmetry": 0.92}, "Se3": {"Vzz_1e21_V_per_m2": 15.7, "asymmetry": 0.12}, "Se4": {"Vzz_1e21_V_per_m2": 2.76, "asymmetry": 0.66}, "Se5": {"Vzz_1e21_V_per_m2": 27.0, "asymmetry": 0.05}}}, "structure": {"cell": {"a": 4.354, "b": 18.991, "c": 13.326}, "sites": [["Ba", "4a", 0, 0.1154, 0], ["Ba", "4a", 0, 0.1296, 0.3654], ["Ce", "4a", 0, 0.2095, 0.664], ["In", "4a", 0, 0.4494, 0.2452], ["Se", "4a", 0, 0.0458, 0.6338], ["Se", "4a", 0, 0.2911, 0.0171], ["Se", "4a", 0, 0.316, 0.3177], ["Se", "4a", 0, 0.3601, 0.6804], ["Se", "4a", 0, 0.4945, 0.9173]], "relaxed_in": "r²SCAN+rVV10", "starting_structure": "a calculated one from the Alexandria database"}, "ground_state": {"method": "r²SCAN+rVV10", "program": "dft", "energy_above_hull_meV_per_atom": 0, "magnetic_order": "ferromagnetic", "kind_of_order_is_decided_in_this_method": false}, "notes_on_the_results": {"notes": ["In 10²¹ V/m², Vzz comes out as −2.18 (asymmetry 0.50) at Ce. That isn't given as a value, since the f shell may be partly filled, and this calculation can't be relied on for which of its orbitals are filled.", "By Löwdin's projections, In's p orbital along the axis of Vzz holds 0.51 electrons, and the two across it 0.56 each on average. These counts move charge from anions to cations, so they compare only between sites with like neighbours, and to about 0.03 electron. In our tests an imbalance of under 0.2 electron followed the gradient poorly.", "Where the asymmetry is near 1, Vzz's sign and axis say little.", "The remaining notes are on the crystal's structure and ground state.", "The magnetic order is undecided, since the lowest states are too close to rank with confidence."]}, "run_times": {"this_property": ["r²SCAN+rVV10 single point with electric field gradients (18 atoms, 80 k-points, spin-polarised): 3.5 min on 16 vCPUs (Intel Xeon).", "r²SCAN+rVV10 single point (18 atoms, 80 k-points, spin-polarised): 3.9 min on 16 vCPUs (Intel Xeon).", "Together these used 2.0 vCPU-hours."]}}